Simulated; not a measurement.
{"formula": "GdPt2Si", "space_group": "Pnma", "property": "Mössbauer parameters", "of": {"nucleus": "155Gd"}, "method": {"name": "r²SCAN", "program": "dft", "known_error": "In our tests its isomer shifts missed 17 measured ones by 0.02 mm/s on average, of a range of 0.7."}, "notes": ["The parameters are for atoms at rest. Velocities are for the γ ray of 86.5 keV. The coupling is eQVzz, for the ground level's tabulated quadrupole moment Q of +1270 mb (Stone, IAEA, INDC(NDS)-0833, 2021).", "The isomer shift is against a source in SmPd₃, from the density at the nucleus by a straight line that is fitted to the measured shifts of 17 sites. Thirteen of those sites are in closely related silicides, and none is in an oxide. In our tests on three metals, Vzz was 0.4 to 1.6 times the measured one.", "Spin–orbit coupling is left out, which can move the gradients at and beside Gd and Pt. In our tests it moved some heavy elements' by next to nothing, and Bi's in Bi₂Se₃ by over half.", "The gradients are those of the magnetic state, whose order, uneven filling of the orbitals or slight distortion can give a site a gradient or an asymmetry that the structure's symmetry forbids.", "The remaining notes are on the crystal's structure and ground state.", "r²SCAN can choose the wrong magnetic order in a metal."], "caution": "The crystal's structure or ground state is in some doubt; see the notes after the results.", "structure": {"cell": {"a": 7.387, "b": 6.91, "c": 5.561}, "sites": [["Gd", "4c", 0.0271, 0.25, 0.1383], ["Pt", "8d", 0.1786, 0.0512, 0.5911], ["Si", "4c", 0.377, 0.25, 0.861]], "relaxed_in": "r²SCAN", "starting_structure": "a calculated one from the Materials Project"}, "values": {"sites": {"Gd": {"isomer_shift_mm_per_s": 0.37, "quadrupole_coupling_mm_per_s": -3.87, "Vzz_1e21_V_per_m2": -8.78, "asymmetry": 0.28, "Vzz_axis": "at 65° to its shortest bond (to Pt)"}}}, "ground_state": {"method": "r²SCAN", "program": "dft", "energy_above_hull_meV_per_atom": 3, "magnetic_order": "ferromagnetic", "kind_of_order_is_decided_in_this_method": false}, "notes_on_the_results": {"notes": ["No hyperfine field is given, since in our tests at Eu and Gd its contact part was 3 to 8 times the whole measured field.", "The remaining notes are on the crystal's structure and ground state.", "The magnetic order is undecided, since the lowest states are too close to rank with confidence."]}, "run_times": {"this_property": ["r²SCAN single point with electric field gradients, 2 runs (16 atoms, spin-polarised): 72 s (300 k-points) and 2.2 min (672 k-points) on 16 vCPUs (AMD EPYC)."]}}